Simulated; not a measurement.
{"series": "On bare amorphous Al₂O₃, one Al atom takes 1 of an anionic ligand", "what_changes": "the ligand", "about": "These values are gathered from the members' own records, and the series may have further members that aren't given here. A pair of members is compared in the methods that have both. The methods disagree on it if two put it in opposite orders, each by more than any stated margin, and it's otherwise too close to tell if one is within that margin. Signs are counted likewise. A percentage is null where the mean size is within the margin. Agreement between methods doesn't show that they're right.", "quantities": [{"quantity": "the energy to take up the last ligand from its acid, in eV", "methods_and_checks": ["A model of a step in thermal atomic layer etching. Materials and reagents are varied systematically, so this pair needn't be a known or workable etch. Each value is the energy of its equation's right side less the left, so a large positive one is a very unfavourable step. What isn't in square brackets is a gas. Each gas is the one written molecule, though some would condense or form dimers, as those of Al and Ga do strongly. Plane-wave PAW DFT, with no zero-point terms. Learned potentials proposed the structures, r²SCAN+rVV10 converged them, and any other method is a single point on those. RPBE has no dispersion term, so can put a state that dispersion binds, as it does a large adsorbed molecule, far too high. This sort missed our check against whether acetylacetone etches oxide powders continuously, a little or not at all, which tests only an order. Over 9 cases, the energy of an atom's whole removal from one flat face in r²SCAN+rVV10 put 7 of 20 like pairs (35%) in the measured order, where the mark was 75% and chance gives 50%. So these energies alone don't tell which oxides an acid etches. No other acid was tested. Split afterwards, 4 of 6 pairs of one valence were right, but only 3 of the other 14. The likely reason is that these energies lack the entropy of the gas that is used up, and so favour a metal that takes more ligands. With two or more ligands on the atom, one search alone can miss a far lower form. "], "members": [{"member": "CF₃COO", "note": "[surface] + CF₃COOH → [Al with 1 CF₃COO, 1 H]. Its own record lists a doubt.", "r²SCAN+rVV10": -2.89, "HSE06-D3(BJ)": -2.8, "rev-vdW-DF2": -2.56, "RPBE": -1.79, "ωB97M-V": -2.84}, {"member": "CH₃COO", "note": "[surface] + CH₃COOH → [Al with 1 CH₃COO, 1 H]. Its own record lists a doubt.", "r²SCAN+rVV10": -2.88, "HSE06-D3(BJ)": -2.79, "rev-vdW-DF2": -2.56, "RPBE": -1.78, "ωB97M-V": -2.83}, {"member": "HCOO", "note": "[surface] + HCOOH → [Al with 1 HCOO, 1 H]. Its own record lists a doubt.", "r²SCAN+rVV10": -2.83, "HSE06-D3(BJ)": -2.74, "rev-vdW-DF2": -2.51, "RPBE": -1.78, "ωB97M-V": -2.78}, {"member": "Me₂amd", "note": "[surface] + H(Me₂amd) → [Al with 1 Me₂amd, 1 H]. Me₂amd is N,N'-dimethylacetamidinate. Its own record lists a doubt.", "r²SCAN+rVV10": -2.81, "HSE06-D3(BJ)": -2.73, "rev-vdW-DF2": -2.77, "RPBE": -2.11, "ωB97M-V": -2.83}, {"member": "OCH₃", "note": "[surface] + CH₃OH → [Al with 1 OCH₃, 1 H]. Its own record lists a doubt.", "r²SCAN+rVV10": -2.54, "HSE06-D3(BJ)": -2.49, "rev-vdW-DF2": -2.21, "ωB97M-V": -2.52}, {"member": "acac", "note": "[surface] + Hacac → [Al with 1 acac, 1 H]. acac is acetylacetonate. Its own record lists a doubt.", "r²SCAN+rVV10": -3.17, "HSE06-D3(BJ)": -3.08, "rev-vdW-DF2": -2.98, "RPBE": -2.13, "ωB97M-V": -3.22}, {"member": "acnac", "note": "[surface] + Hacnac → [Al with 1 acnac, 1 H]. acnac is 4-iminopent-2-en-2-olate. Its own record lists a doubt.", "r²SCAN+rVV10": -3.19, "HSE06-D3(BJ)": -3.13, "rev-vdW-DF2": -3.01, "RPBE": -2.1, "ωB97M-V": -3.23}, {"member": "hfac", "note": "[surface] + Hhfac → [Al with 1 hfac, 1 H]. hfac is hexafluoroacetylacetonate. Its own record lists a doubt.", "r²SCAN+rVV10": -3.15, "HSE06-D3(BJ)": -2.91, "rev-vdW-DF2": -2.87, "RPBE": -1.82, "ωB97M-V": -3.14}]}]}